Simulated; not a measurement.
{"subject": "A step of wet etching: the Al–N bond of Al(OH)₂(H₂O)–NHAl(OH)₂(H₂O), attacked in water by H₃O⁺ (hydrolysis), with 3 further water molecules", "context": "The cluster is a free molecule that stands for one site of AlN, with no lattice to hold it. A metal starts with at most four neighbours here, fewer than it has in many solids, and so may react far more easily than its film. Its levels include its uptake of water, which is taken to be fast, so they aren't like for like with a nonmetal's. It can take up only the case's own few waters, which it shares with any second metal, so it may still have too few. The etchant is met in acid baths. Clusters and etchants are crossed systematically, so this needn't be a workable etch, and one step's rate isn't a film's etch rate.", "cluster_smiles": "[OH][Al]([OH])(<-[OH2])[NH:2][Al:1]([OH])([OH])<-[OH2]", "etchant_smiles": "[OH3+:3]", "numbered_atoms": "1 is the centre, 2 leaves it, and 3 or an atom like it attacks. Protons on N, O, S and halogens are free to move, so the names are of the starting forms.", "total_charge": 1, "method": {"search": "A learned potential (OrbMol-v2), with a correction for the solvent that we fitted to DFT, searched at random for the complexes, intermediates and saddles, with protons passing directly or by way of the other molecules. It kept only paths on which the named etchant breaks the named bond, though a water may bind the centre too, and which leave the cluster's other bonds whole. So an attack by another of the molecules, on another bond or on a capping group may be faster. It also left out structures with a further bridge to a metal, which can be much lower. Most of that search ran on a quicker network that we taught to copy the potential, which then refined the lowest. A second search tried more of the waters on each metal, and other ways of sharing them and their protons, at the minima and saddles of the likelier paths, and a third did so again at those that then seemed to decide the barrier. DFT converged those that seemed clearly lower, and ωB97M-V chose among them. B3LYP-D4 binds each of a metal's ligands about 10 kJ/mol more weakly than ωB97M-V. That, and its liking for H₃O⁺, were then allowed for in choosing those forms, the paths and the side wells. All structures are closed shells, so no path by way of radicals, or of the solid's own electrons and holes, was searched.", "structures_and_vibrations": "B3LYP-D4 in PySCF, in a C-PCM continuum of water with SMD's radii (but at least 2 Å for metals), then converged the lowest candidates, followed each saddle downhill to both its ends by relaxations in short steps, and gave the vibrations, by differences of its forces. Its basis is def2-SVP on H to F, and def2-TZVP on heavier atoms without the main groups' f functions, with diffuse functions on N, chalcogens and halogens. Every structure, vibration and energy here is from DFT or beyond. ", "energies": "Final energies are single points by PySCF, in the def2-TZVPD basis with density fitting, in SMD's continuum of water at 25 °C, with SMD18's radii for Br and I and at least 2 Å for each metal. Elements past Kr have def2's scalar-relativistic core potentials, and there is no other relativity, no spin–orbit coupling and no counterpoise correction. The second continuum is C-PCM, with 1.2 times the van der Waals radii (1.32 Å for H, and at least 2.4 Å for metals) and no surface tensions. The values in a vacuum are on the same structures. There most ions with two or more negative charges don't bind their last electrons, which only the basis holds in. CCSD(T) is a composite estimate of its basis limit in a vacuum, with ωB97M-V's solvation energy added: Hartree–Fock in quadruple zeta, MP2's correlation extrapolated from triple and quadruple zeta (both by PySCF), and Psi4's DLPNO-CCSD(T) less its local MP2 in triple zeta, with its normal cut-offs, but for a tight one on pairs and looser ones on triples. The bases are jun-cc-pV(n+d)Z for H, B to F and Al to Cl, cc-pwCVnZ for the d block, and aug-cc-pwCVnZ less its highest diffuse shell for the heavier p block, with core potentials from Cu on. The d block's outer cores and the heavier p block's d shells are correlated, and other cores are frozen. On 14 small reactions of ours, the local approximation was 0.014 eV (0.6% of their mean size) from canonical CCSD(T) on average, and at most 0.04 eV (3%), and bound every complex a little too weakly.", "charges_and_bond_orders": "Charges, Wiberg's bond orders (both in intrinsic atomic orbitals) and frontier levels are ωB97M-V's in SMD. Atoms are numbered by their lines in that point's own structure, and angles are in degrees.", "free_energies": "A free energy adds to each method's energy the zero-point and thermal terms of a rigid rotor and harmonic oscillator, with Grimme's free-rotor entropy for soft modes, at 1 mol/L. Each state is the lowest arrangement that was found for it, with no symmetry number or entropy of conformers, so values are for one bond. Changes of conformer and of hydrogen bonds, the moves of protons away from an intermediate's centre or within the reactants' and products' complexes, and a metal's uptake of water are all taken to be fast.", "barriers_and_rates": "The barrier is the largest rise in free energy along the path, from the separate reactants, their complex, or any intermediate that is reached before that rise's top. B3LYP-D4, with estimated thermal terms, judges which minima off the path are so reached. But where such a minimum seemed deep enough to raise the barrier, and its way in lay within about 30 kJ/mol of that top, ωB97M-V at 25 °C settles it for all methods. Every method's barrier is along the path that is lowest by ωB97M-V, which needn't be its own lowest. Rates are Eyring's, with no tunnelling or recrossing. The continuum is that of pure water at 25 °C at every temperature, which is a rough stand-in for a hot or concentrated bath, and its own entropy is counted in the energy. Bringing molecules together costs a gas's entropy here, so a barrier from the separate reactants probably grows too fast with temperature, by roughly 15 kJ/mol in 100 K, and these rates give no reliable activation energy."}, "known_errors": "These calculations missed their check against measurements, in every method. On 31 measured rates of molecules in water, ωB97M-V's barriers are 13 kJ/mol (17%) off on average, which is over a hundredfold in rate. It orders 49 of 53 clearly different pairs of molecules' rates rightly, but its differences are about as far off as the measured ones are large. Against 19 etch rates of Si, Ge and their compounds, each taken as one site's barrier, it's 27 kJ/mol (30%) off, and orders only 16 of 21 clear pairs rightly, so it doesn't predict selectivities. Its 22 activation energies are 30 kJ/mol (51%) too low on average. No molecule tested an oxidation, fluoride's attack on Si, or any bond of Si or Ge but Si–O, and nothing tested HfO₂, ZrO₂, a low-k film or any III–V compound but AlN. For metals, ωB97M-V's barriers are 15 kJ/mol (29%) too low on average for eight exchanges on dissolved Al and Ga. Against nine etch rates of metals' oxides they are 44 (54%) too low, and order only 8 of 14 clear pairs rightly. Water's own path also runs in such a bath, so a barrier above water's doesn't mean that this etchant slows the step. In our own tests, three new searches in place of the one, with an earlier and less thorough way of following them up, moved 102 barriers by 4 kJ/mol (6%) on average, 13 of them by over 10, and by at most 26. Converging and vibrating the structures again in a triple-zeta basis on every atom moved 21 smaller cases' barriers by 1.2 kJ/mol (1.4%) on average, and by at most 4. The forces leave out the grid's response. Adding it, on a finer grid, moved 34 structures' free energies by 0.3 kJ/mol on average (0.4% of a typical barrier), and by at most 3.", "separate_reactants": {"about": "The zero of every level is the cluster alone at 1 mol/L, and the etchant together with its waters at 1 mol/L, each in the continuum. The cluster's form has NH₂(Al)(Al) and OH(Al) in place of the named form's NH(Al)(Al) and OH₂(Al), since none was found that is clearly lower by ωB97M-V. Its metal has taken up no more water there, so the other levels include any that it then binds.", "cluster": {"centre": "Al6", "centre's_charge": 1.55, "centre's_neighbours": [{"atoms": "Al6–N5", "group": "NH₂(Al), which leaves", "length_ang": 1.929, "bond_order": 0.43, "charge": -1.07, "hydrogen_bonds_accepted": 0}, {"atoms": "Al6–O7", "group": "OH", "length_ang": 1.746, "bond_order": 0.65, "charge": -0.99, "hydrogen_bonds_accepted": 0, "angle_from_the_leaving_atom": 110}, {"atoms": "Al6–O8", "group": "OH", "length_ang": 1.745, "bond_order": 0.66, "charge": -0.99, "hydrogen_bonds_accepted": 0, "angle_from_the_leaving_atom": 112}, {"atoms": "Al6–O9", "group": "OH", "length_ang": 1.787, "bond_order": 0.53, "charge": -0.9, "hydrogen_bonds_accepted": 1, "angle_from_the_leaving_atom": 99}], "highest_filled_eV": -10.821, "lowest_empty_eV": 0.446}, "etchant_with_its_waters": {"molecules": "H₃O⁺ + 3 H₂O", "highest_filled_eV": -12.24, "imaginary_modes_counted_as_real_per_cm": ["30i"]}}, "mechanism": "hydrolysis, in which the metal's uptake of water isn't counted as a step of its own", "lowest_path_found": [{"point": "the reactants' complex", "molecules": "Al₂H₁₂NO₇⁺ + 3 H₂O", "free_energy_at_25_C_kJ_per_mol": {"ωB97M-V": -28.6, "PBE0-D3(BJ)": -27.9, "r²SCAN-D4": -33.9, "LC-ωPBE-D3(BJ)": -24.4, "CCSD(T)": -25.7, "ωB97M-V in C-PCM": -33.7}, "energy_without_thermal_terms_by_ωB97M-V_kJ_per_mol": -120.5, "centre": "Al6", "centre's_charge": 1.53, "centre's_neighbours": [{"atoms": "Al6–N5", "group": "NH₂(Al), which leaves", "length_ang": 1.924, "bond_order": 0.46, "charge": -1.06, "hydrogen_bonds_accepted": 0}, {"atoms": "Al6–O7", "group": "OH", "length_ang": 1.748, "bond_order": 0.67, "charge": -0.98, "hydrogen_bonds_accepted": 0, "angle_from_the_leaving_atom": 126}, {"atoms": "Al6–O8", "group": "OH₂", "length_ang": 1.944, "bond_order": 0.36, "charge": -0.72, "hydrogen_bonds_accepted": 0, "angle_from_the_leaving_atom": 90}, {"atoms": "Al6–O9", "group": "OH₂", "length_ang": 1.97, "bond_order": 0.35, "charge": -0.71, "hydrogen_bonds_accepted": 0, "angle_from_the_leaving_atom": 86}, {"atoms": "Al6–O11", "group": "OH₂", "length_ang": 1.845, "bond_order": 0.44, "charge": -0.74, "hydrogen_bonds_accepted": 0, "angle_from_the_leaving_atom": 116}]}, {"point": "saddle 1", "what": "Between the two ends of its descents, Al6–N5 breaks.", "unstable_mode_per_cm": "110i", "that_mode_mostly_changes": ["N5–Al6"], "free_energy_at_25_C_kJ_per_mol": {"ωB97M-V": 33.4, "PBE0-D3(BJ)": 29.4, "r²SCAN-D4": 24.8, "LC-ωPBE-D3(BJ)": 40.2, "CCSD(T)": 38.6, "ωB97M-V in C-PCM": 18.9}, "energy_without_thermal_terms_by_ωB97M-V_kJ_per_mol": -41.4, "centre": "Al6", "centre's_charge": 1.58, "centre's_neighbours": [{"atoms": "Al6–N5", "group": "NH₂(Al), which leaves", "length_ang": 3.067, "bond_order": 0.1, "charge": -1.08, "hydrogen_bonds_accepted": 0}, {"atoms": "Al6–O7", "group": "OH", "length_ang": 1.751, "bond_order": 0.6, "charge": -0.9, "hydrogen_bonds_accepted": 1, "angle_from_the_leaving_atom": 82}, {"atoms": "Al6–O8", "group": "OH₂", "length_ang": 1.808, "bond_order": 0.47, "charge": -0.77, "hydrogen_bonds_accepted": 0, "angle_from_the_leaving_atom": 80}, {"atoms": "Al6–O9", "group": "OH", "length_ang": 1.744, "bond_order": 0.62, "charge": -0.94, "hydrogen_bonds_accepted": 1, "angle_from_the_leaving_atom": 73}, {"atoms": "Al6–O11", "group": "OH₂", "length_ang": 1.842, "bond_order": 0.43, "charge": -0.73, "hydrogen_bonds_accepted": 0, "angle_from_the_leaving_atom": 172}]}, {"point": "the products' complex", "molecules": "AlH₁₂NO₅²⁺ + AlH₄O₄⁻ + H₂O", "free_energy_at_25_C_kJ_per_mol": {"ωB97M-V": -91.3, "PBE0-D3(BJ)": -83.4, "r²SCAN-D4": -98.6, "LC-ωPBE-D3(BJ)": -85.8, "CCSD(T)": -88.1, "ωB97M-V in C-PCM": -107.0}, "energy_without_thermal_terms_by_ωB97M-V_kJ_per_mol": -175.7, "centre": "Al6", "centre's_charge": 1.55, "centre's_neighbours": [{"atoms": "Al6–N5", "group": "NH₃(Al), which leaves", "length_ang": 5.738, "bond_order": 0, "charge": -0.8, "hydrogen_bonds_accepted": 0}, {"atoms": "Al6–O7", "group": "OH", "length_ang": 1.747, "bond_order": 0.66, "charge": -0.99, "hydrogen_bonds_accepted": 0}, {"atoms": "Al6–O8", "group": "OH", "length_ang": 1.778, "bond_order": 0.53, "charge": -0.92, "hydrogen_bonds_accepted": 1}, {"atoms": "Al6–O9", "group": "OH", "length_ang": 1.772, "bond_order": 0.55, "charge": -0.93, "hydrogen_bonds_accepted": 1}, {"atoms": "Al6–O11", "group": "OH", "length_ang": 1.78, "bond_order": 0.54, "charge": -0.92, "hydrogen_bonds_accepted": 1}]}], "barrier": {"at_25_C_kJ_per_mol": {"ωB97M-V": 62.0, "PBE0-D3(BJ)": 57.2, "r²SCAN-D4": 58.7, "LC-ωPBE-D3(BJ)": 64.6, "CCSD(T)": 64.3, "ωB97M-V in C-PCM": 52.5}, "range_over_the_methods_kJ_per_mol": 12.1, "that_range_as_percent_of_ωB97M-V's_barrier": 20, "by_ωB97M-V_it_runs": "from the reactants' complex to saddle 1", "its_parts_by_ωB97M-V_kJ_per_mol": {"energy_in_a_vacuum": 49.5, "the_continuum": 29.6, "zero_point_energy": -14.6, "thermal_enthalpy": 0.8, "minus_T_times_entropy": -3.4}, "the_same_rise_by_the_structures'_B3LYP-D4_kJ_per_mol": 61.0}, "rates": [{"celsius": 25, "barrier_by_ωB97M-V_kJ_per_mol": 62.0, "log10_of_the_rate_per_second_with_1_mol_per_L_of_etchant": {"ωB97M-V": 1.9, "PBE0-D3(BJ)": 2.8, "r²SCAN-D4": 2.5, "LC-ωPBE-D3(BJ)": 1.5, "CCSD(T)": 1.5, "ωB97M-V in C-PCM": 3.6}}, {"celsius": 80, "barrier_by_ωB97M-V_kJ_per_mol": 61.6, "log10_of_the_rate_per_second_with_1_mol_per_L_of_etchant": {"ωB97M-V": 3.8, "PBE0-D3(BJ)": 4.5, "r²SCAN-D4": 4.2, "LC-ωPBE-D3(BJ)": 3.4, "CCSD(T)": 3.4, "ωB97M-V in C-PCM": 5.2}}, {"celsius": 160, "barrier_by_ωB97M-V_kJ_per_mol": 63.4, "log10_of_the_rate_per_second_with_1_mol_per_L_of_etchant": {"ωB97M-V": 5.3, "PBE0-D3(BJ)": 5.8, "r²SCAN-D4": 6.0, "LC-ωPBE-D3(BJ)": 4.5, "CCSD(T)": 4.7, "ωB97M-V in C-PCM": 6.7}}], "net_reaction": {"about": "That bond's reaction with the neutral reagent, between separate molecules in the continuum with no explicit water, each at 1 mol/L but for water, which is pure. The form of [OH][Al]([OH])(<-[OH2])[NH][Al]([OH])([OH])<-[OH2] that is used has NH₂(Al)(Al) and OH(Al) in place of the named form's NH(Al)(Al) and OH₂(Al), since none was found that is clearly lower by ωB97M-V. The form of [NH2][Al]([OH])([OH])<-[OH2] that is used has NH₃(Al) and OH(Al) in place of the named form's NH₂(Al) and OH₂(Al), since none was found that is clearly lower by ωB97M-V. Against eight measured equilibria, ωB97M-V's net reactions are 28 kJ/mol (109%) too favourable for the four in which HF replaces a borate's OH, and 6 (47%) off on average for the rest.", "smiles": "O + [OH][Al]([OH])(<-[OH2])[NH][Al]([OH])([OH])<-[OH2] >> [NH2][Al]([OH])([OH])<-[OH2] + [OH][Al]([OH])([OH])<-[OH2]", "free_energy_at_25_C_kJ_per_mol": {"ωB97M-V": -35.7, "PBE0-D3(BJ)": -27.0, "r²SCAN-D4": -31.2, "LC-ωPBE-D3(BJ)": -30.0, "CCSD(T)": -38.2, "ωB97M-V in C-PCM": -29.7}, "energy_without_thermal_terms_by_ωB97M-V_kJ_per_mol": -10.9}, "starts_in_the_search": 10667, "series": ["M(OH)₂(H₂O)–NHM(OH)₂(H₂O), in which what changes is the element M", "Al(OH)₂(H₂O)–NHAl(OH)₂(H₂O) with each etchant"], "structures_ang": {"the separate cluster": ["O 1.614 1.136 1.628", "Al 1.517 0.508 0.015", "O 2.827 0.975 -1.020", "O 1.413 -1.341 0.063", "N -0.236 0.937 -0.591", "Al -1.730 -0.054 0.120", "O -2.126 0.526 1.719", "O -3.175 0.139 -0.840", "O -1.031 -1.698 0.063", "H 2.448 1.080 2.113", "H 1.915 -1.864 -0.584", "H -0.255 0.839 -1.614", "H 0.401 -1.661 0.070", "H -0.409 1.936 -0.425", "H -1.412 0.585 2.367", "H -3.188 -0.247 -1.725", "H -1.440 -2.419 0.561", "H 2.867 0.623 -1.920"], "the reactants' complex": ["O 0.928 0.447 -1.908", "Al 1.741 -0.790 -0.959", "O 2.878 -1.794 -1.822", "O 2.563 -0.156 0.490", "N 0.272 -1.764 -0.204", "Al -0.811 -0.936 1.154", "O -1.788 -1.784 2.330", "O -2.318 -0.901 -0.074", "O 0.811 -0.938 2.272", "O -1.683 0.469 -2.208", "O -0.786 0.908 1.188", "O 1.498 2.152 1.382", "O -2.362 2.346 -0.343", "H 1.445 1.026 -2.484", "H 2.654 -2.077 -2.719", "H -3.175 -0.616 0.282", "H 3.517 -0.289 0.582", "H 0.667 -2.621 0.201", "H -1.372 -2.021 3.169", "H -2.175 -0.414 -0.946", "H 0.788 -0.464 3.119", "H 1.626 -0.631 1.770", "H -0.322 -2.094 -0.972", "H -1.949 0.214 -3.103", "H -0.678 0.461 -2.180", "H -1.407 1.469 0.625", "H 0.077 1.426 1.299", "H 2.030 1.406 1.000", "H 1.559 2.873 0.737", "H -2.019 3.240 -0.496", "H -2.205 1.854 -1.182"], "saddle 1": ["O 4.023 -1.222 -2.589", "Al 2.650 -0.566 -1.742", "O 2.605 1.265 -2.106", "O 1.161 -1.288 -2.374", "N 2.400 -0.514 0.060", "Al -0.267 0.997 0.155", "O 0.642 2.153 -0.794", "O -0.711 -0.357 -0.959", "O 0.111 0.544 1.796", "O -3.557 0.827 2.097", "O -1.893 1.811 0.454", "O -2.089 -2.243 0.173", "O -1.798 -1.139 2.652", "H 4.908 -0.918 -2.347", "H 1.816 1.733 -1.623", "H -1.272 -1.108 -0.566", "H 1.024 -1.399 -3.325", "H 2.245 -1.403 0.537", "H 0.711 3.067 -0.485", "H 0.003 -0.767 -1.593", "H 0.980 0.113 1.838", "H -1.012 -0.559 2.446", "H 3.069 0.017 0.619", "H -3.029 0.067 2.456", "H -3.729 1.409 2.853", "H -2.371 2.219 -0.287", "H -2.588 1.445 1.131", "H -3.027 -2.237 -0.071", "H -2.059 -1.959 1.121", "H 2.665 1.594 -3.017", "H -1.612 -1.584 3.493"], "the products' complex": ["O 0.893 1.487 2.385", "Al 0.361 1.152 0.474", "O -0.948 2.405 0.555", "O 0.150 0.721 -1.393", "N 1.777 2.511 -0.031", "Al -0.007 -2.830 -1.132", "O -0.255 -4.451 -1.734", "O 1.677 -2.326 -0.866", "O -0.665 -2.687 0.506", "O -3.244 1.125 0.700", "O -0.649 -1.557 -2.197", "O 1.742 -0.197 0.525", "O -0.883 -0.170 1.087", "H 0.710 0.774 3.020", "H -0.836 3.221 0.052", "H 2.253 -2.249 -1.638", "H -0.300 1.401 -1.918", "H 2.692 2.081 -0.187", "H -0.162 -4.606 -2.683", "H 1.730 -1.052 -0.054", "H -0.211 -0.191 -1.719", "H -1.488 -3.151 0.714", "H 1.914 3.229 0.687", "H 1.545 3.014 -0.893", "H -3.717 1.357 1.513", "H -0.800 -1.162 0.879", "H -1.589 -1.575 -2.426", "H 0.494 2.288 2.765", "H 2.144 -0.433 1.374", "H -2.494 1.785 0.628", "H -1.834 0.087 1.006"]}, "run_times": ["search by a learned potential (OrbMol-v2) plus a model of solvation (31 atoms): 812 s on 32 vCPUs (AMD EPYC).", "convergence of saddles, with the descents to their ends, by B3LYP-D4 in C-PCM water, in PySCF (31 atoms): 975 s on 16 vCPUs (Intel Xeon).", "relaxation of the lowest candidates by B3LYP-D4 in C-PCM water, in PySCF, 3 runs (31 atoms): 263 to 759 s each on 16 vCPUs (AMD EPYC, Intel Xeon).", "search by a learned potential (OrbMol-v2) plus a model of solvation, 10 runs (11 to 31 atoms): 48 to 1,002 s each on 16 vCPUs (AMD EPYC, Intel Xeon).", "vibrations by B3LYP-D4 in C-PCM water, in PySCF, 3 runs (31 atoms): 663 to 775 s each on 32 vCPUs (AMD EPYC, Intel Xeon).", "def2-TZVPD single points in PySCF, in four functionals in SMD water, and in ωB97M-V also in C-PCM and a vacuum, 4 runs (31 atoms): 746 to 962 s each on 8 vCPUs (AMD EPYC, Intel Xeon).", "relaxation of the lowest candidates by B3LYP-D4 in C-PCM water, in PySCF (18 atoms): 235 s on 8 vCPUs (Intel Xeon).", "vibrations by B3LYP-D4 in C-PCM water, in PySCF (18 atoms): 231 s on 16 vCPUs (AMD EPYC).", "relaxation of the lowest candidates by B3LYP-D4 in C-PCM water, in PySCF, 4 runs (3 to 13 atoms): 17 to 145 s each on 4 vCPUs (AMD EPYC).", "vibrations by B3LYP-D4 in C-PCM water, in PySCF, 4 runs (3 to 13 atoms): 7 to 184 s each on 4 vCPUs (AMD EPYC, Intel Xeon).", "search by a learned potential (OrbMol-v2) plus a model of solvation, 2 runs (3 to 10 atoms): 10 to 229 s each on 4 vCPUs (AMD EPYC).", "def2-TZVPD single points in PySCF, in four functionals in SMD water, and in ωB97M-V also in C-PCM and a vacuum, 5 runs (3 to 18 atoms): 18 to 391 s each on 4 vCPUs (AMD EPYC, Intel Xeon)."]}